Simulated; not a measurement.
{"formula": "La2CuSnO6", "space_group": "P2_1/m", "property": "relaxed structure and formation energy", "method": {"name": "r²SCAN", "program": "dft", "known_error": "On oxides and halides in our tests, it missed measured formation enthalpies by 0.07 eV per atom and volumes by 1% on average. Its competing phases and elements may have used any of our builds. Put on one zero, their energies agreed within 0.13 meV per atom in nine of ten, but about one magnetic run in fifty ended in another state."}, "notes": ["A learned potential took the relaxation's first steps, and DFT finished it. No distortion of lower symmetry was looked for, except any that an order of spins or orbitals brings, so the crystal may be unstable against one.", "The values with spin–orbit coupling rest on a further run, with no atom moved and the spins started along c. All the others leave it out.", "The hull is built from a list of measured and predicted phases of these elements, in the same method. Most of those were relaxed by a learned potential and then loosely by DFT, which in a few left the potential's cell as it was.", "In our tests the cohesive energies of 22 transition metals missed by 0.4 eV per atom on average, and a compound carries its elements' errors in proportion.", "A label such as La1 counts that element's sites, in the structure's order.", "Our list of phases has no other structure of this formula, so none was compared.", "r²SCAN can choose the wrong magnetic order, or give one to a crystal that really has none."], "caution": "Some of these results are doubtful; see the notes after them.", "values": {"formation_energy_eV_per_atom": -2.612, "energy_above_hull_meV_per_atom": 19, "cohesive_energy_eV_per_atom": 5.82, "band_gap_eV": 0.94, "gap_is_direct": false, "least_direct_gap_eV": 0.96, "density_g_per_cm3": 7.07, "volume_Å3_per_atom": 13.05, "magnetic_order": "antiferromagnetic", "kind_of_order_is_decided_in_this_method": true, "net_moment_μB_per_formula_unit": 0.0, "formation_energy_with_spin_orbit_eV_per_atom": -2.61, "band_gap_with_spin_orbit_eV": 0.92, "dimensions_of_bonding": 3, "is_polar": false, "nearest_neighbours_Å": {"Cu–O": 1.96, "Sn–O": 2.04, "La–O": 2.36}, "neighbours": {"La1": "9 O at 2.47 to 2.97 Å [1 more O at 3.23 Å]", "La2": "9 O at 2.38 to 2.90 Å", "La3": "8 O at 2.44 to 2.70 Å [3 more O at 3.53 to 3.55 Å]", "La4": "7 O at 2.36 to 2.94 Å [2 more O at 3.18 Å]", "Cu1 and Cu2": "6 O (4 at 1.96 to 2.00 and 2 at 2.41 to 2.43 Å) [CuO₆ octahedron, uneven bonds, angles 84 to 96°]", "Sn1 and Sn2": "6 O at 2.04 to 2.08 Å [SnO₆ octahedron, angles 83 to 97°]", "O1 and O2": "2 Sn at 2.06 to 2.08 Å (139 to 141° apart) and 2 La at 2.53 to 2.80 Å", "O3": "2 Cu at 1.96 Å (166° apart) and 3 La (1 at 2.36, 1 at 2.44 and 1 at 2.90 Å)", "O4": "2 Cu at 1.98 Å (160° apart) and 4 La (2 at 2.47 to 2.54 and 2 at 2.94 to 2.97 Å)", "O5": "1 Sn at 2.04 Å, 3 La (1 at 2.38, 1 at 2.57 and 1 at 2.80 Å) and 1 Cu at 2.41 Å", "O6": "2 Sn at 2.07 and 2.08 Å (139° apart) and 2 La at 2.47 and 2.78 Å", "O7": "2 Cu at 1.99 and 2.00 Å (156° apart) and 3 La (1 at 2.47, 1 at 2.63 and 1 at 2.67 Å)", "O8": "1 Sn at 2.04 Å, 3 La (1 at 2.38, 1 at 2.70 and 1 at 2.71 Å) and 1 Cu at 2.43 Å"}, "shortest_distances_of_other_pairs_Å": {"La–Cu": 3.16, "La–Sn": 3.39, "La–La": 3.77, "Cu–Cu": 3.9, "Sn–Sn": 3.9}, "lowest_mixture_of_other_formulas": [{"formula": "La2Sn2O7", "space_group": "Fd-3m", "share_of_atoms": 0.55, "formation_energy_eV_per_atom": -2.813, "structure_is_from": "the Materials Project"}, {"formula": "La2CuO4", "space_group": "I4/mmm", "share_of_atoms": 0.35, "formation_energy_eV_per_atom": -2.874, "structure_is_from": "the Materials Project"}, {"formula": "CuO", "space_group": "C2/c", "share_of_atoms": 0.1, "formation_energy_eV_per_atom": -0.771, "structure_is_from": "the Materials Project"}], "energy_above_that_mixture_meV_per_atom": 19}, "structure": {"cell": {"a": 7.792, "b": 7.794, "c": 8.599, "beta": 91.35}, "sites": [["La", "2e", 0.21, 0.25, 0.2434], ["La", "2e", 0.229, 0.25, 0.8041], ["La", "2e", 0.7184, 0.25, 0.7885], ["La", "2e", 0.7205, 0.25, 0.2268], ["Cu", "2a", 0, 0, 0], ["Cu", "2b", 0.5, 0, 0], ["Sn", "2c", 0, 0, 0.5], ["Sn", "2d", 0.5, 0, 0.5], ["O", "2e", 0.0753, 0.25, 0.5423], ["O", "2e", 0.4766, 0.25, 0.4164], ["O", "2e", 0.5288, 0.25, 0.0101], ["O", "2e", 0.9663, 0.25, 0.9731], ["O", "4f", 0.0509, 0.5524, 0.7285], ["O", "4f", 0.2485, 0.543, 0.4255], ["O", "4f", 0.2503, 0.0329, 0.0377], ["O", "4f", 0.4415, 0.0517, 0.725]], "relaxed_in": "r²SCAN", "before_relaxation": {"source": "a calculated one from the Materials Project", "space_group": "P2_1/m", "cell": {"a": 7.856, "b": 7.845, "c": 8.716, "beta": 91.91}, "sites": [["La", "2e", 0.203, 0.25, 0.2455], ["La", "2e", 0.2293, 0.25, 0.8062], ["La", "2e", 0.7145, 0.25, 0.7895], ["La", "2e", 0.7153, 0.25, 0.2267], ["Cu", "2a", 0, 0, 0], ["Cu", "2b", 0.5, 0, 0], ["Sn", "2c", 0, 0, 0.5], ["Sn", "2d", 0.5, 0, 0.5], ["O", "2e", 0.0798, 0.25, 0.5455], ["O", "2e", 0.4775, 0.25, 0.4114], ["O", "2e", 0.5303, 0.25, 0.007], ["O", "2e", 0.9645, 0.25, 0.9698], ["O", "4f", 0.0561, 0.5574, 0.7269], ["O", "4f", 0.2477, 0.5416, 0.4182], ["O", "4f", 0.2487, 0.0356, 0.0397], ["O", "4f", 0.4381, 0.0542, 0.7234]]}}, "notes_on_the_results": {"notes": ["Through its 7 to 9 O, each La shares faces with 1 to 2 La, 0 to 4 Cu and 0 to 2 Sn, edges with 2 to 3 La, 0 to 4 Cu and 2 Sn, and corners with 5 to 8 La, 0 to 2 Cu and 0 to 2 Sn. Through its 6 O, Cu1 shares faces with 4 La, edges with 4 La, and corners with 4 Cu (Cu–O–Cu 156 to 160°) and 2 Sn. Through its 6 O, Cu2 shares faces with 4 La, edges with 2 La, and corners with 2 La, 4 Cu (Cu–O–Cu 156 to 166°) and 2 Sn. Through its 6 O, Sn1 shares faces with 2 La, edges with 2 La, and corners with 4 La, 2 Cu and 4 Sn (Sn–O–Sn 139 to 141°). Through its 6 O, Sn2 shares edges with 6 La, and corners with 2 La, 2 Cu and 4 Sn (Sn–O–Sn 139°).", "The formation energy is relative to double hcp La, fcc Cu, grey Sn and O₂ molecules.", "The relaxed crystal is itself among the listed phases, one from the Materials Project, and the Materials Project or the COD lists a sample in its space group.", "The band gap is indirect, from Γ to the zone-boundary point k = (0, 0, 0.5). The least direct gap lies at Γ. Here k is in the reciprocal axes of the conventional cell.", "Without a U, the gap in r²SCAN of a compound with moments on an open d shell can be several times too narrow."]}, "run_times": {"relaxation_and_ground_state": ["The learned potential PET-MAD, first guess at the structure, which DFT may not use (40 atoms): 14 s on 4 vCPUs (Intel Xeon).", "r²SCAN single point, 2 runs (spin-polarised): 76 s (40 atoms, 3×3×3 k-mesh) and 14 min (80 atoms, 36 k-points, light settings) on 16 vCPUs (AMD EPYC).", "r²SCAN single point (80 atoms, 32 k-points, spin-polarised, light settings): 13 min on 32 vCPUs (AMD EPYC).", "r²SCAN relaxation, 3 runs (40 atoms, spin-polarised): from 57 s (36 k-points, 6 steps) to 4.4 min (90 k-points, 5 steps) on 16 vCPUs (AMD EPYC), summing to 6.5 min.", "r²SCAN single point, 30 runs: from 12 s (40 atoms, 54 k-points, light settings) to 2.3 min (80 atoms, 30 k-points, spin-polarised, light settings) on 16 vCPUs (AMD EPYC), summing to 31 min.", "r²SCAN single point, with its SCF unconverged (80 atoms, 32 k-points, spin-polarised, light settings): 13 min on 16 vCPUs (AMD EPYC).", "r²SCAN single point, 2 runs (40 atoms, spin-polarised): 20 s (3×3×3 k-mesh) and 74 s (200 k-points) on 16 vCPUs (AMD EPYC).", "r²SCAN relaxation (40 atoms, 90 k-points, spin-polarised, 7 steps): 99 s on 16 vCPUs (AMD EPYC).", "r²SCAN single point with band energies, 3 runs (40 atoms, spin-polarised): from 41 s (36 k-points, bands at 15 k-points) to 3.8 min (90 k-points, bands at 145 k-points) on 16 vCPUs (AMD EPYC), summing to 6.0 min.", "r²SCAN+SOC single point with band energies (40 atoms, 36 k-points, bands at 15 k-points): 15 min on 16 vCPUs (AMD EPYC).", "Together these used 31 vCPU-hours."]}}